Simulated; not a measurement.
{"material": "amorphous Al₄₈Hf₃₃Ti₁₉ oxide", "nominal_atomic_percent": {"Al": 17.39, "Hf": 11.96, "O": 63.77, "Ti": 6.88}, "how_its_cells_were_made": "The learned potential PET-MAD-S 1.6 cooled 6 melts of about 101 atoms (starting temperature 3800 to 4500 K) at 84 to 99 K/ps, with its pressure corrected to DFT's, to 45% of their starting temperature, and then to 300 K in a few ps. VASP, in r²SCAN+rVV10 without spin, then relaxed each glass's atoms and volume at 0 K. Springs kept the hot anions from pairing. So fast a quench leaves more disorder than a real glass has, and the composition may really crystallise or unmix.", "cell": "Number 6 of 6. One cell's values scatter about the glass's.", "atoms_in_the_cell": {"Al": 18, "Hf": 12, "O": 65, "Ti": 7}, "structure": {"method": "A learned potential's quench, last relaxed in r²SCAN+rVV10 by our DFT code.", "cubic_cell_side_angstrom": 10.489, "positions_angstrom": {"Al": [[5.77, 4.62, 1.79], [10.08, 6.86, 2.56], [8.62, 3.17, 9.19], [8.45, 4.84, 4.44], [8.75, 5.28, 0.97], [2.69, 6.91, 3.39], [5.33, 0.53, 6.92], [0.49, 9.2, 7.54], [0.48, 10.34, 5.05], [1.7, 5.22, 0.88], [7.04, 7.52, 0.84], [2.61, 3.97, 3.44], [8.31, 0.53, 8.22], [0.28, 1.61, 2.9], [0.72, 3.19, 5.14], [3.52, 0.55, 4.5], [3.45, 3.36, 9.98], [0.5, 1.61, 7.75]], "Hf": [[4.85, 9.23, 1.59], [0.81, 6.03, 5.82], [8.38, 9.5, 2.85], [4.65, 5.97, 9.55], [1.7, 9.69, 1.99], [5.48, 3.16, 4.44], [8.34, 8.03, 5.64], [9.71, 8.83, 10.4], [3.64, 8.37, 6.52], [6.29, 8.39, 8.44], [7.87, 1.7, 1.12], [8.09, 1.39, 5.16]], "O": [[1.68, 7.79, 6.56], [3.75, 4.2, 8.46], [8.02, 1.1, 3.11], [3.73, 6.99, 4.85], [5.24, 7.73, 0.09], [1.0, 6.81, 3.88], [8.82, 5.37, 2.83], [0.66, 10.33, 0.25], [9.92, 2.06, 1.41], [4.11, 1.73, 7.56], [1.44, 2.81, 6.77], [6.85, 5.77, 1.03], [4.08, 1.81, 10.41], [2.23, 9.23, 8.4], [7.34, 6.1, 5.2], [7.74, 9.84, 4.84], [0.57, 8.15, 1.51], [5.51, 5.14, 3.51], [4.3, 0.37, 2.91], [7.54, 3.34, 4.57], [7.75, 1.62, 9.48], [10.01, 4.44, 5.21], [0.08, 5.6, 1.24], [3.8, 7.11, 8.12], [2.56, 6.24, 10.2], [6.89, 10.3, 7.51], [10.28, 1.6, 4.72], [9.54, 6.49, 6.55], [5.62, 7.68, 6.32], [4.03, 3.1, 2.84], [1.9, 1.39, 9.03], [8.63, 10.26, 0.98], [6.55, 8.5, 2.32], [6.35, 6.25, 8.59], [1.8, 1.27, 1.87], [1.91, 3.55, 0.31], [5.98, 0.47, 1.09], [6.27, 2.89, 2.02], [1.08, 0.26, 6.72], [2.68, 5.42, 2.41], [8.9, 5.99, 9.73], [4.33, 10.1, 5.71], [7.97, 7.91, 7.59], [10.03, 9.1, 5.95], [2.23, 4.5, 5.14], [9.09, 1.53, 6.97], [9.12, 7.84, 3.78], [3.26, 8.3, 2.49], [6.12, 1.6, 5.65], [2.05, 10.16, 4.21], [4.59, 4.45, 0.44], [9.71, 10.06, 8.61], [0.26, 7.83, 8.86], [1.39, 5.51, 7.71], [8.76, 7.57, 1.35], [1.12, 3.11, 3.4], [7.53, 8.6, 9.96], [10.25, 2.47, 9.18], [4.66, 9.74, 8.19], [8.16, 4.19, 7.86], [3.29, 9.85, 0.4], [3.63, 2.23, 5.08], [4.94, 4.43, 5.94], [10.39, 10.25, 3.15], [8.28, 3.66, 0.37]], "Ti": [[3.32, 3.2, 6.83], [8.31, 5.97, 8.1], [1.85, 6.95, 8.59], [3.19, 0.05, 9.18], [4.72, 1.74, 1.62], [5.46, 6.09, 5.23], [0.86, 1.73, 0.21]]}}, "density": {"method": "The volume that VASP's r²SCAN+rVV10 gave after the learned potential's quench.", "known_error": "It was 4% from the measured density (root mean square) in 45 oxide glasses and dense films.", "g_per_cm3": 5.76}, "thermal_conductivity": {"method": "Calculated by the harmonic theory of Allen and Feldman, in r²SCAN+rVV10 without spin, by our plane-wave PAW DFT code. That relaxed the cell's atoms again at its volume, to 0.003 eV/Å, and found its force constants by perturbation theory, at 500 eV and Γ. They were interpolated to 4×4×4 wavevectors, with the long-ranged forces of the Born charges. A mode's diffusivity sums its couplings to the others by the heat flux, and we gave that sum's delta function a Gaussian's standard deviation of 1.3 meV, which is four spacings of the lower half of the modes. The modes have Bose–Einstein statistics, and the structure is frozen at every temperature. Anharmonicity, the long free paths of sound waves, any electrons' heat and a film's interfaces are left out.", "known_error": "It usually reads low, and it failed its check on films. For about 55 bulk oxide glasses at room temperature, it gave a median 0.8 of the measured value, and 0.65 to 1.1 for eight in ten. About a quarter of those were measured as diffusivities, which we multiplied by our own heat capacities. For 19 oxide and nitride films the median was 0.8 too, but that range was 0.5 to 1.6, and it predicted the changes between one laboratory's films no better than assuming none. In–Zn and In–Ga–Zn oxides read 0.45 to 0.75, and no oxide of Hf or Zr could be checked. Other temperatures are nearly unchecked, and the cold values can be much lower still, as Si₃N₄'s was at 100 K.", "at_300_k_w_per_m_k": 0.958, "along_x_y_and_z_at_300_k_w_per_m_k": [0.938, 0.937, 0.998], "by_temperature_w_per_m_k": {"100 K": 0.373, "150 K": 0.58, "200 K": 0.744, "250 K": 0.867, "300 K": 0.958, "400 K": 1.07, "500 K": 1.14, "600 K": 1.18}}, "dielectric_response": {"method": "Perturbation theory in r²SCAN+rVV10 by our DFT code, on a shifted 2×2×2 mesh, with the ions' part from the harmonic modes at Γ. One soft mode can dominate that part in a cell.", "known_error": "These weren't themselves checked against measurements. In 356 oxide cells both constants were a median 2% above those of a method in VASP, whose static constant erred by about 25% against measured oxides. That one was 1.6 to 1.8 times too high for five of nine films with much La or Zr, and only 0.4 to 0.6 of the four highest measured constants, those of Nb₂O₅, SrTa₂O₆, LaLuO₃ and a bismuth borate.", "electronic_dielectric_constant": 3.9, "static_dielectric_constant": 17.0, "mean_born_charges_e": {"Al": 3.02, "Hf": 4.92, "O": -2.23, "Ti": 4.48}}, "run_times": ["r²SCAN+rVV10 relaxation, perturbation theory with a field and Allen–Feldman sums in our DFT code (102 atoms): 566 s on 16 vCPUs (AMD EPYC)."]}